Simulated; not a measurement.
{"formula": "Gd", "space_group": "P6_3/mmc", "property": "the elastic constants, and the bulk, shear and Young's moduli, in a hybrid", "method": {"name": "small strains in a hybrid, starting from the crystal as relaxed in r²SCANh", "program": "dft", "run_in": "r²SCANh", "in_general": "The crystal is strained slightly along each independent direction, in the hybrid that relaxed it and its own magnetic order. Each cell's atoms are relaxed on a coarse k-mesh, and r²SCAN's change of stress on a fine one corrects for that, except in a magnetic or correlated insulator, or where a strain nearly closes r²SCAN's gap. The moduli are Hill's means at 0 K. The DFT code relaxes the crystal and each strained cell's atoms, and gives the stresses. Our own scripts combine them and fit the constants."}, "caution": "Some of these results are doubtful; see the notes after them.", "values": {"bulk_modulus_in_GPa": 39, "shear_modulus_in_GPa": 28, "Young's_modulus_in_GPa": 68}, "structure": {"cell": {"a": 3.654, "c": 5.956}, "sites": [["Gd", "2c", "1/3", "2/3", 0.25]], "relaxed_in": "r²SCANh", "starting_structure": "a measured one from the Crystallography Open Database"}, "notes_on_the_results": {"notes": ["The DFT code strained the relaxed crystal in r²SCANh. Its largest moment is 7.61 μB. Its stresses are corrected for a coarse k-mesh by runs of r²SCAN. r²SCAN has next to no gap there, so that correction is rough. With unscreened exchange a metal's shear constants may be further off.", "Elastic constants in GPa (atoms relaxed under strains of about 2%, x along a and y in the plane of a and b): C₁₁ = 80.8, C₁₂ = 25.7, C₁₃ = 13.4, C₃₃ = 85.6, C₄₄ = 24.9.", "A polycrystal, by Hill's mean: bulk modulus 39.1 GPa, shear modulus 28.2 GPa, Young's modulus 68.1 GPa, Poisson's ratio 0.21.", "With 1,176 k-points on the coarse mesh in place of 847, the bulk and shear moduli are 39.1 and 27.9 GPa, and single strains' stiffnesses move by up to 2%.", "Held at the hybrid's lattice and not its own, and with its atoms relaxed, r²SCAN gives a bulk modulus of 36.2 GPa and a shear modulus of 25.1 GPa."], "on_the_method": {"caveats": ["The DFT code strained the relaxed crystal in r²SCANh. Its largest moment is 7.61 μB. Its stresses are corrected for a coarse k-mesh by runs of r²SCAN.", "r²SCAN has next to no gap there, so that correction is rough. With unscreened exchange a metal's shear constants may be further off.", "With 1,176 k-points on the coarse mesh in place of 847, the bulk and shear moduli are 39.1 and 27.9 GPa, and single strains' stiffnesses move by up to 2%."]}}, "run_times": {"this_calculation": ["r²SCAN relaxation in a fixed cell for the elastic constants, 5 runs (2 atoms, 6,776 k-points, spin-polarised): from 20 s (1 step) to 4.0 min (3 steps) on 16 vCPUs (AMD EPYC), summing to 8.4 min.", "r²SCANh relaxation in a fixed cell for the elastic constants, 5 runs (2 atoms, 847 k-points, spin-polarised): from 98 s (1 step) to 14 min (2 steps) on 16 vCPUs, summing to 30 min.", "r²SCAN single point for the elastic constants, 12 runs (2 atoms, spin-polarised): from 21 s (847 k-points) to 1.8 min (6,776 k-points) on 4 vCPUs (Intel Xeon), summing to 13 min.", "r²SCAN single point for the elastic constants, 2 runs (2 atoms, 6,776 k-points, spin-polarised): 67 to 94 s each on 16 vCPUs.", "r²SCANh single point for the elastic constants, 4 runs (2 atoms, 1,176 k-points, spin-polarised): 2.1 to 7.5 min each on 16 vCPUs, summing to 18 min.", "Together these used 16 vCPU-hours."]}}